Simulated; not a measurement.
{"formula": "AgBi2SbS5", "space_group": "Cmc2_1", "property": "electric field gradients and quadrupole couplings", "method": {"name": "r²SCAN+rVV10", "program": "dft", "known_error": "In our tests on 74 crystals, 83 quadrupole couplings of various elements lay typically 10% from the measured ones, and within 25% four times in five, though small ones can be far off."}, "notes": ["The gradients are for atoms at rest. Vzz is the tensor's principal value of largest size. A coupling is the size of eQVzz/h, for the isotope's tabulated quadrupole moment Q (Stone, IAEA, INDC(NDS)-0833, 2021, and for Bi arXiv:2503.19488). A site's number counts its element's sites in the structure's order. The gradients are calculated with harder PAW data than usual, which can change the gradients at elements other than Bi by about a tenth.", "Spin–orbit coupling is left out, which can move the gradients at and beside Bi and Sb. In our tests it moved some heavy elements' by next to nothing, and Bi's in Bi₂Se₃ by over half.", "The remaining notes are on the crystal's structure and ground state.", "The ground state's two gaps alone don't show whether spin–orbit coupling has inverted the bands.", "r²SCAN+rVV10 puts Cu's and Ag's filled d levels too high, so such a compound's gap is typically 0.6 to 1.1 eV too narrow, and can close.", "With spin–orbit coupling a gap in r²SCAN+rVV10 is usually too narrow, unless the bands are inverted, so it needn't be nearer the real one than the gap without."], "caution": "Some of these results are doubtful; see the notes after them.", "values": {"sites": {"Ag": {"Vzz_1e21_V_per_m2": -10.7, "asymmetry": 0.74}, "Bi1": {"Vzz_1e21_V_per_m2": -20.3, "asymmetry": 0.5, "Vzz_axis": "at 58° to its shortest bond (to S)", "isotope": "209Bi", "quadrupole_coupling_size_MHz": 207, "highest_NQR_line_MHz": 33.9}, "Bi2": {"Vzz_1e21_V_per_m2": -28.7, "asymmetry": 0.13, "Vzz_axis": "towards a neighbouring S", "isotope": "209Bi", "quadrupole_coupling_size_MHz": 293, "highest_NQR_line_MHz": 48.7}, "Sb": {"Vzz_1e21_V_per_m2": -16.4, "asymmetry": 0.16, "isotope": "121Sb", "quadrupole_coupling_size_MHz": 215, "highest_NQR_line_MHz": 64.2}, "S1": {"Vzz_1e21_V_per_m2": -4.22, "asymmetry": 0.26, "isotope": "33S", "quadrupole_coupling_size_MHz": 7.08, "highest_NQR_line_MHz": 3.58}, "S2": {"Vzz_1e21_V_per_m2": 7.58, "asymmetry": 0.28, "isotope": "33S", "quadrupole_coupling_size_MHz": 12.7, "highest_NQR_line_MHz": 6.45}, "S3": {"Vzz_1e21_V_per_m2": -11.4, "asymmetry": 0.08, "isotope": "33S", "quadrupole_coupling_size_MHz": 19.2, "highest_NQR_line_MHz": 9.61}, "S4": {"Vzz_1e21_V_per_m2": 7.88, "asymmetry": 0.99, "isotope": "33S", "quadrupole_coupling_size_MHz": 13.2, "highest_NQR_line_MHz": 7.62}, "S5": {"Vzz_1e21_V_per_m2": -11.2, "asymmetry": 0.32, "isotope": "33S", "quadrupole_coupling_size_MHz": 18.8, "highest_NQR_line_MHz": 9.55}}}, "structure": {"cell": {"a": 3.932, "b": 16.979, "c": 13.189}, "sites": [["Ag", "4a", 0, 0.0642, 0], ["Bi", "4a", 0, 0.3752, 0.1962], ["Bi", "4a", 0, 0.4153, 0.7916], ["Sb", "4a", 0, 0.2661, 0.4439], ["S", "4a", 0, 0.0107, 0.1734], ["S", "4a", 0, 0.1205, 0.4424], ["S", "4a", 0, 0.2171, 0.7664], ["S", "4a", 0, 0.2208, 0.0675], ["S", "4a", 0, 0.4478, 0.3785]], "relaxed_in": "r²SCAN+rVV10", "starting_structure": "a calculated one from the Alexandria database"}, "ground_state": {"method": "r²SCAN+rVV10", "program": "dft", "energy_above_hull_meV_per_atom": 51, "magnetic_order": "none"}, "notes_on_the_results": {"notes": ["By Löwdin's projections, Bi1's p orbital along the axis of Vzz holds 0.78 electrons, and the two across it 0.71 each on average; Bi2's p orbital along the axis of Vzz holds 0.78 electrons, and the two across it 0.72 each on average. These counts move charge from anions to cations, so they compare only between sites with like neighbours, and to about 0.03 electron. In our tests an imbalance of under 0.2 electron followed the gradient poorly.", "Where the asymmetry is near 1, Vzz's sign and axis say little."]}, "run_times": {"this_property": ["r²SCAN+rVV10 single point with electric field gradients (18 atoms, 120 k-points, 800 eV cutoff): 50 s on 16 vCPUs (AMD EPYC).", "r²SCAN+rVV10 single point (18 atoms, 120 k-points): 22 s on 16 vCPUs (AMD EPYC).", "Together these used 19 vCPU-minutes."]}}